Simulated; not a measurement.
{"formula": "Y6P3TeSe2", "space_group": "C2/m", "property": "electric field gradients and quadrupole couplings", "method": {"name": "r²SCAN", "program": "dft", "known_error": "In our tests on 74 crystals, 83 quadrupole couplings of various elements lay typically 10% from the measured ones, and within 25% four times in five, though small ones can be far off."}, "notes": ["The gradients are for atoms at rest. Vzz is the tensor's principal value of largest size. A site's number counts its element's sites in the structure's order.", "Spin–orbit coupling is left out, which can move the gradients at and beside Te. In our tests it moved some heavy elements' by next to nothing, and Bi's in Bi₂Se₃ by over half."], "caution": "Some of these results are doubtful; see the notes after them.", "values": {"sites": {"Y1": {"Vzz_1e21_V_per_m2": 0.42, "asymmetry": 0.39}, "Y2": {"Vzz_1e21_V_per_m2": -1.9, "asymmetry": 0.19}, "Y3": {"Vzz_1e21_V_per_m2": 1.97, "asymmetry": 0.17}, "P1": {"Vzz_1e21_V_per_m2": 0.97, "asymmetry": 0.12, "Vzz_axis": "along a"}, "P2": {"Vzz_1e21_V_per_m2": -0.51, "asymmetry": 0.89, "Vzz_axis": "towards a neighbouring Y"}, "Te": {"Vzz_1e21_V_per_m2": -1.61, "asymmetry": 0.82}, "Se": {"Vzz_1e21_V_per_m2": 1.6, "asymmetry": 0.52}}}, "structure": {"cell": {"a": 17.971, "b": 4.06, "c": 8.278, "beta": 104.78}, "sites": [["Y", "4i", 0.1619, 0, 0.0953], ["Y", "4i", 0.1759, 0, 0.5723], ["Y", "4i", 0.4954, 0, 0.7743], ["P", "2a", 0, 0, 0], ["P", "4i", 0.3343, 0, 0.6684], ["Te", "2c", 0, 0, 0.5], ["Se", "4i", 0.3323, 0, 0.1659]], "relaxed_in": "r²SCAN", "starting_structure": "a calculated one from the Alexandria database"}, "ground_state": {"method": "r²SCAN", "program": "dft", "energy_above_hull_meV_per_atom": 18, "magnetic_order": "none"}, "notes_on_the_results": {"notes": ["By Löwdin's projections, P1's p orbital along the axis of Vzz holds 1.36 electrons, and the two across it 1.36 each on average; P2's p orbital along the axis of Vzz holds 1.36 electrons, and the two across it 1.36 each on average. These counts move charge from anions to cations, so they compare only between sites with like neighbours, and to about 0.03 electron. In our tests an imbalance of under 0.2 electron followed the gradient poorly.", "At Y1, Y2, Y3, Te and Se, a coarser mesh of k-points may change the gradient by up to a quarter, or by 0.04 × 10²¹ V/m² where it is small.", "Where the asymmetry is near 1, Vzz's sign and axis say little."]}, "run_times": {"this_property": ["r²SCAN single point with electric field gradients, 2 runs (12 atoms): 8 s (288 k-points) and 25 s (756 k-points) on 16 vCPUs (AMD EPYC).", "r²SCAN single point (12 atoms, 288 k-points): 18 s on 16 vCPUs (AMD EPYC).", "Together these used 14 vCPU-minutes."]}}